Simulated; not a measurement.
{"formula": "Pb4Sn2Sb2O13", "space_group": "Imm2", "property": "orbital make-up of the electronic states", "method": {"name": "r²SCAN, with Löwdin's projections of the states", "program": "our DFT code", "known_error": "In our tests on 61 crystals, our DFT code and VASP agreed within 0.05 eV on a centre and 1 point on a share nine times in ten, but another choice of orbitals often changes a share by 10 to 60% of itself, and typically moves a centre by 0.1 eV, or by 0.3 for an early metal's d and 0.7 for a metal's p."}, "notes": ["Our DFT code projects the states on free atoms' orbitals, made orthogonal by Löwdin's method, and our own script averages over energy, so counts and shares are approximate.", "A shell's centre is the mean energy of the middle 80% of its filled states, over all its element's atoms, and its marks are the means around their 10% and 90% points. Its count includes its share of the bonds, so a formally empty shell has one too.", "What a shell has below the lowest energy that is counted, as in the 2s bands of N, O and F, is left out, so its count can be short.", "Energies are from the valence-band top, and states are counted down to −12 eV, or −17 for Pb 6s, Sn 5s and Sb 5s. A shell may have gaps between its marks, so its centre is a mean and needn't be a level. Weight in a distant band can pull a mark far out, and the centre too.", "The shares of the highest filled and the lowest empty state are means over any states that are degenerate with them. Those within 0.3 eV can differ, since a flatter band nearby can outweigh that state.", "The rest of the states lies in shells that aren't named, such as most elements' outer s, or in no orbital, as between the atoms.", "These states are calculated without spin–orbit coupling, which would split Pb 6p, Sb 5p and Sn 5p.", "The remaining notes are on the crystal's structure and ground state.", "The gap in r²SCAN is typically 20 to 30% too narrow, by our tests.", "With spin–orbit coupling a gap in r²SCAN is usually too narrow, so it needn't be nearer the real one than the gap without."], "values": {"filled_shells": {"Pb 6s": {"electrons_per_atom": 1.8, "centre_eV": -5.42, "lower_mark_eV": -7.4, "upper_mark_eV": -0.3}, "Pb 6p": {"electrons_per_atom": 1.0, "centre_eV": -2.93, "lower_mark_eV": -5.3, "upper_mark_eV": -1.2}, "Sn 5s": {"electrons_per_atom": 0.6, "centre_eV": -6.58, "lower_mark_eV": -8.4, "upper_mark_eV": -4.0}, "Sn 5p": {"electrons_per_atom": 0.9, "centre_eV": -4.06, "lower_mark_eV": -6.2, "upper_mark_eV": -2.2}, "Sb 5s": {"electrons_per_atom": 0.7, "centre_eV": -8.35, "lower_mark_eV": -9.1, "upper_mark_eV": -5.2}, "Sb 5p": {"electrons_per_atom": 1.1, "centre_eV": -4.87, "lower_mark_eV": -6.7, "upper_mark_eV": -2.8}, "O 2p": {"electrons_per_atom": 5.0, "centre_eV": -2.51, "lower_mark_eV": -6.0, "upper_mark_eV": -0.7}}, "shares_within_0.3_eV_of_the_valence_band_top_percent": {"O 2p": 70, "Pb 6s": 25, "Pb 6p": 4, "the rest": 2}, "shares_within_0.3_eV_of_the_conduction_band_bottom_percent": {"Pb 6p": 66, "O 2p": 6, "Pb 6s": 4, "Sb 5s": 3, "Sn 5s": 3, "Sb 5p": 1, "Sn 5p": 1, "the rest": 16}, "shares_of_the_highest_filled_state_percent": {"O 2p": 69, "Pb 6s": 26, "Pb 6p": 3, "the rest": 1}, "shares_of_the_lowest_empty_state_percent": {"Pb 6p": 68, "Sb 5s": 4, "O 2p": 3, "Sn 5s": 3, "Pb 6s": 2, "Sb 5p": 1, "Sn 5p": 1, "the rest": 17}}, "structure": {"cell": {"a": 7.475, "b": 7.519, "c": 10.606}, "sites": [["Pb", "4c", 0.2532, 0, 0], ["Pb", "4d", 0, 0.2508, 0.2519], ["Sn", "4c", 0.2504, 0, 0.5016], ["Sb", "4d", 0, 0.2508, 0.7523], ["O", "2a", 0, 0, 0.1226], ["O", "2a", 0, 0, 0.4225], ["O", "2a", 0, 0, 0.8195], ["O", "2b", 0, 0.5, 0.0783], ["O", "2b", 0, 0.5, 0.6865], ["O", "8e", 0.1909, 0.298, 0.8759], ["O", "8e", 0.1934, 0.2043, 0.6284]], "relaxed_in": "r²SCAN", "starting_structure": "a calculated one from the Materials Project"}, "ground_state": {"method": "r²SCAN", "program": "our DFT code", "energy_above_hull_meV_per_atom": 0, "magnetic_order": "none"}, "run_times": {"this_property": ["Our DFT code, r²SCAN single point with density of states (21 atoms, 5×5×5 k-mesh, 11×11×11 k-mesh for the density of states): 2.5 min on 16 vCPUs (Intel Xeon)."]}}